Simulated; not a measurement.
{"step": "SiHCl2* → SiCl2* + H*", "face": "Rh(100)", "about": "Part of a network of reactions for the thermal atomic layer deposition of Rh on itself. The slab was cut from the crystal at rev-vdW-DF2's lattice (a = 3.811 Å), and is 7.6 Å thick, with its lowest 60% of atoms held. In rev-vdW-DF2 its surface energy is 14% above that of the lowest face that was tried, (111). In rev-vdW-DF2's tests of this slab with Cl, CO and an adatom, a finer k-mesh than the energies' moved an energy of adsorption by up to 0.01 eV (0.6%), a wider cell (where the site was the same) by 0.007 eV (0.4%), and more held layers by 0.02 eV (1.1%), where the percentages are of those energies' mean size.", "method": "Plane-wave PAW DFT in our DFT code. rev-vdW-DF2 made the structures and vibrations, from starts that learned potentials proposed, and r²SCAN+rVV10, optB88-vdW and RPBE are single points on those structures. optB88-vdW is close kin to rev-vdW-DF2, so their agreement shows little, and RPBE has no dispersion, so it binds large fragments too weakly. A star marks what is adsorbed. Each fragment is alone in its cell on a clean face, where a film that grows is crowded and rough. Energies are electronic, with no zero-point energy unless they say so. The slab is Rh80, with its lowest 48 atoms held, in a cell of 1.16 nm² by 25 Å, with a dipole correction. Its k-mesh is 2×2 shifted for structures and 3×3 for energies, which are extrapolated from a Gaussian smearing of 0.2 eV. Each energy had a search for lower electronic states. rev-vdW-DF2's also tested for a magnet, and the other methods have spin only where it found one. Wavenumbers are with the slab held still, so by the reduced mass the stretch of a bond to one of its atoms is too low, by up to about half where that atom is much the lighter. Reactants and products are each at their lowest found, and apart, from runs that aren't among those timed here. Atoms count as bonded within 1.22 times the sum of their covalent radii plus 0.1 Å, and hollows of different stacking aren't told apart.", "search": "The learned potential PET-MAD began 18 scans and 40 guesses with the bonds half made, and refined the lowest. DFT tried 1 of the lowest paths, and a lower one may exist. Moves between sites and conformers are taken to be faster than the step. One calculator jumped between all these structures, which is the likely cause of any warning on its trajectory's energy.", "known_errors": ["Against 15 barriers of small molecules on Ru, Rh, Ir and NiAl, derived from measurements (three are those of functionals that match molecular beams, one of them RPBE), the mean absolute error was 0.41 eV (46% of the mean size) in rev-vdW-DF2, 0.50 (55%) in r²SCAN+rVV10, 0.35 (39%) in optB88-vdW and 0.16 (18%) in RPBE. On average rev-vdW-DF2 put the 7 from the gas 0.56 eV (77%) too low, the 5 splittings on the surface 0.29 eV (31%) too low and the 3 recombinations 0.28 eV (22%) too high. In rev-vdW-DF2, 29 differences between them of over 0.2 eV (0.87 on average) were 58% off, and 86% had the right sign. So rev-vdW-DF2 missed our pass mark (0.2 eV and 25%, with differences under 50% off and 85% right in sign). RPBE met it. Trends between faces are barely tested. No measured case had a halogen, a precursor or a large ligand, or was on Mo or a silicide.", "A random 162 steps were searched again on PET-MAD alone, about three times as hard and from another seed. In rev-vdW-DF2 its top was over 0.1 eV lower (about 14% of a typical barrier) in 24, and that much higher in 11. Only 10 of the lower ones were converged saddles that lead to the products, and those were at most 0.5 eV lower.", "As a test of the program alone, VASP made r²SCAN+rVV10 single points on the same structures for 1099 steps of smaller fragments without spin. Its barriers differed from our DFT code's by a mean 0.004 eV (0.6% of their mean size), and by at most 0.03."], "outcome": "The top is a saddle that was converged on DFT's forces, with a negative curvature along its mode. DFT relaxations from its two sides gave the structures before and after it. Those could stop at 0.05 eV/Å, so either may be a shelf and no true minimum. The saddle's mode hardly changes the reacting Si–H distance, so it's mainly another motion, such as a turn, a slide or an approach to the slab.", "top_above_the_reactants_eV": {"rev-vdW-DF2": 0.13, "r²SCAN+rVV10": 0.17, "optB88-vdW": 0.11, "RPBE": -0.02, "range": "0.19 eV, 177% of their mean size (0.06 eV without RPBE)"}, "reaction_energy_eV": {"rev-vdW-DF2": -0.77, "r²SCAN+rVV10": -0.81, "optB88-vdW": -0.72, "RPBE": -0.86, "range": "0.14 eV, 18% of their mean size (0.09 eV without RPBE)", "signs": "agree"}, "rates": {"about": "By transition-state theory, at kT/h over the highest in free energy of the top and the two sides, with no tunnelling, diffusion or count of equivalent paths. Where two fragments meet, a constant is per site, and is to be multiplied by both coverages. The adsorbate's atoms vibrate harmonically on a rigid slab, with imaginary modes and those under 50 cm⁻¹ raised to that, which understates the entropy of what is loosely bound.", "°C": [200, 300, 400], "forward": {"rev-vdW-DF2_zero_point_change_to_the_top_eV": -0.02, "rev-vdW-DF2_prefactor_over_the_top_at_300_°C_per_s": "3.0e+12", "log10_rate_constant_per_s": {"rev-vdW-DF2": [11.3, 11.5, 11.6], "r²SCAN+rVV10": [10.8, 11.1, 11.3], "optB88-vdW": [11.5, 11.7, 11.8], "RPBE": [12.8, 12.8, 12.7], "range": [2.0, 1.7, 1.4], "range_without_RPBE": [0.7, 0.6, 0.5]}}, "backward": {"rev-vdW-DF2_zero_point_change_to_the_top_eV": 0.03, "rev-vdW-DF2_prefactor_over_the_top_at_300_°C_per_s": "2.6e+12", "log10_rate_constant_per_s": {"rev-vdW-DF2": [2.6, 4.3, 5.5], "r²SCAN+rVV10": [1.6, 3.5, 4.8], "optB88-vdW": [3.3, 4.9, 6.0], "RPBE": [3.1, 4.8, 5.9], "range": [1.7, 1.4, 1.2], "range_without_RPBE": [1.7, 1.4, 1.2]}}}, "in_rev-vdW-DF2": {"apart": {"SiHCl2*": "Cl to 2 Rh; Si to 2 Rh; Cl to 1 Rh", "SiCl2*": "Cl to 2 Rh; Si to 2 Rh", "H*": "H to 2 Rh"}, "along_the_path": {"before": {"eV_against_the_top_on_the_structures_mesh": -0.14, "parting_Si2–H3_Å": 1.5, "bonded": "Cl to 2 Rh; Si to 2 Rh; Cl to 1 Rh"}, "top": {"eV_against_the_top_on_the_structures_mesh": 0.0, "parting_Si2–H3_Å": 1.51, "bonded": "Cl to 2 Rh; Si to 2 Rh"}, "after": {"eV_against_the_top_on_the_structures_mesh": -0.95, "parting_Si2–H3_Å": 2.9, "bonded": "Cl to 2 Rh; Si to 2 Rh; H to 2 Rh"}}, "at_the_top": {"bonds_to_the_slab_Å": {"Cl1–Rh(s)": [2.5, 2.52], "Si2–Rh(s)": [2.33, 2.49]}, "own_bonds_Å": {"Cl1–Si2": 2.29, "Si2–H3": 1.51, "Si2–Cl4": 2.1}, "bader_charge_e": 0.08, "bader_charges_e": {"Cl1": -0.56, "Si2": 1.94, "H3": -0.59, "Cl4": -0.71}, "work_function_eV": {"clean": 5.37, "with_it": 5.43}, "d_band_centre_of_the_bonded_atoms_when_clean_eV": -1.69, "largest_move_of_a_slab_atom_Å": 0.09, "wavenumbers_cm-1": "57i 36 69 95 132 166 216 290 474 591 667 2043", "structure_Å": "Cl1 0.00 0.00 2.14; Si2 0.14 2.28 1.99; H3 -1.12 2.57 2.76; Cl4 1.60 2.70 3.44; Rh(s) 1.42 -0.07 0.06; Rh(s) -1.40 -0.08 0.06; Rh(s) 1.34 2.64 0.02; Rh(s) -1.35 2.65 0.03"}}, "run_times": ["a search for a fragment's poses with the learned potential PET-MAD (84 atoms): 691 s on 16 vCPUs (AMD EPYC).", "a search for a step's saddles with the learned potential PET-MAD (84 atoms): 754 s on 16 vCPUs (AMD EPYC).", "rev-vdW-DF2 search for a saddle and its ends in our DFT code, with the learned potential PET-MAD choosing the steps (84 atoms): 3,423 s on 16 vCPUs (Intel Xeon).", "rev-vdW-DF2 relaxation of a slab in our DFT code (80 atoms): 67 s on 16 vCPUs (Intel Xeon).", "rev-vdW-DF2 single point on a slab in our DFT code, with a search for lower electronic states, 3 runs (80 to 84 atoms): 36 to 1,069 s each on 16 vCPUs (AMD EPYC, Intel Xeon).", "r²SCAN+rVV10 single point on a slab in our DFT code, with a search for lower electronic states, 2 runs (80 to 84 atoms): 157 to 195 s each on 16 vCPUs (AMD EPYC).", "optB88-vdW single point on a slab in our DFT code, with a search for lower electronic states, 2 runs (80 to 84 atoms): 68 to 129 s each on 16 vCPUs (AMD EPYC, Intel Xeon).", "RPBE single point on a slab in our DFT code, with a search for lower electronic states, 2 runs (80 to 84 atoms): 72 to 153 s each on 16 vCPUs (Intel Xeon).", "rev-vdW-DF2 force constants of an adsorbate by finite differences in our DFT code (84 atoms): 533 s on 16 vCPUs (AMD EPYC)."]}